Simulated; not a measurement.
{"formula": "Cs2SnBr6", "space_group": "Fm-3m", "property": "dielectric response", "method": {"name": "r²SCAN perturbation theory for the field, and r²SCAN+rVV10 finite displacements for the vibrations, at 0 K", "program": "dft", "known_error": "In our tests against measurements, in r²SCAN, electronic permittivities of main-group and closed-shell compounds were typically 4% too high (65 crystals), and static ones under 20 were 4% off (85, mostly measured at room temperature)."}, "notes": ["The indices and the reflectance, at normal incidence, hold well below the gap and above the vibrations, and the polarisability is by Clausius and Mossotti's relation.", "Tensors have x along a and y in the plane of a and b, and a Born tensor is that of the atom at its site's listed position, with a row for each direction of the field.", "The listed frequencies are harmonic, at Γ and transverse, with each degenerate set given once. Stability away from Γ wasn't calculated.", "The values leave out spin–orbit coupling.", "The remaining notes are on the crystal's structure and ground state.", "The gap of a halide in r²SCAN+rVV10 is typically 25 to 35% too narrow, by our tests."], "values": {"static_permittivity": 5.67, "electronic_permittivity": 3.38, "ionic_permittivity": 2.29, "refractive_index": 1.84, "principal_refractive_indices": [1.839, 1.839, 1.839], "birefringence": 0.0, "reflectance_below_the_gap": 0.087, "electronic_polarisability_Å3_per_formula_unit": 33.1, "static_permittivity_tensor": [[5.67, 0, 0], [0, 5.67, 0], [0, 0, 5.67]], "electronic_permittivity_tensor": [[3.38, 0, 0], [0, 3.38, 0], [0, 0, 3.38]], "born_charges_e": [{"site": "Cs", "mean": 1.33}, {"site": "Sn", "mean": 3.5}, {"site": "Br", "mean": -1.03, "tensor": [[-1.58, 0, 0], [0, -0.75, 0], [0, 0, -0.75]]}], "infrared_active_frequencies_cm-1": [58, 114, 211], "permittivity_that_each_adds": [1.37, 0.35, 0.57], "other_optical_frequencies_cm-1": [39, 49, 76, 107, 139, 183], "highest_polar_longitudinal_frequency_cm-1": 229}, "measured": ["Measured: highest zone-centre phonon 222 cm⁻¹ (298 K, nu3 (t1u) mode)."], "structure": {"cell": {"a": 10.778}, "sites": [["Cs", "8c", 0.25, 0.25, 0.25], ["Sn", "4a", 0, 0, 0], ["Br", "24e", 0.2434, 0, 0]], "relaxed_in": "r²SCAN+rVV10", "starting_structure": "a calculated one from the Materials Project"}, "ground_state": {"method": "r²SCAN+rVV10", "program": "dft", "energy_above_hull_meV_per_atom": 0, "magnetic_order": "none"}, "notes_on_the_results": {"notes": ["Of the 2.29 that the ions add to the mean permittivity, 1.37 comes from the vibration at 58 cm⁻¹ (kinetic energy 67% Cs, 22% Br and 10% Sn), 0.57 from that at 211 cm⁻¹ (56% Sn and 44% Br) and 0.35 from that at 114 cm⁻¹ (78% Br and 20% Sn). The polar vibrations' mean frequency, weighted by what each adds and taken over inverse squares, is 72 cm⁻¹.", "The lowest optical vibration's kinetic energy is 100% Br, and the highest one's 56% Sn and 44% Br.", "The structure's symmetry forbids piezoelectricity."]}, "run_times": {"this_property": ["r²SCAN+rVV10 finite-difference Γ-point phonons with their ground state (9 atoms, 4×4×4 k-mesh): 18 s on 16 vCPUs (AMD EPYC).", "r²SCAN DFPT permittivity and Born charges with their ground state (9 atoms, 4×4×4 k-mesh, further k-points of its own for the field's response): 35 s on 4 vCPUs (AMD EPYC).", "Together these used 7.1 vCPU-minutes."]}}